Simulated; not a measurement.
{"formula": "Sr4Co3C5", "space_group": "P-1", "property": "magnetic ordering temperature, exchange couplings and magnons", "method": {"name": "r²SCAN linear response, with a classical Monte Carlo", "program": "The DFT code and UppASD 6.0.2"}, "notes": ["These values belong to the calculated collinear order, which may well not be the real one, and another order would have others.", "The spins are turned slightly, with all the electrons free to relax, and the energy is mapped on E = −Σ J e·e over pairs of unit vectors, so a positive J favours parallel spins.", "The Curie–Weiss temperature is much rougher than an ordering temperature, and can have the wrong sign where couplings compete.", "A coupling's neighbours are the number of such pairs that an atom of its first site has, on average.", "An element's sites are numbered as they come in the structure.", "The remaining notes are on the crystal's structure and ground state.", "r²SCAN puts the magnetic metals Cr, Fe and Co too low in energy beside many of their compounds, so one that has been made can seem unstable, most of all where that element is among its competing phases.", "r²SCAN can choose the wrong magnetic order, or give one to a crystal that really has none."], "caution": "Some of these results are doubtful; see the notes after them.", "structure": {"cell": {"a": 3.86, "b": 5.971, "c": 10.243, "alpha": 99.72, "beta": 99.04, "gamma": 107.83}, "sites": [["Sr", "2i", 0.3126, 0.2027, 0.4004], ["Sr", "2i", 0.4331, 0.6702, 0.1616], ["Co", "1a", 0, 0, 0], ["Co", "2i", 0.2615, 0.7721, 0.8425], ["C", "1d", 0.5, 0, 0], ["C", "2i", 0.0507, 0.7051, 0.3846], ["C", "2i", 0.0901, 0.5055, 0.699]], "relaxed_in": "r²SCAN", "starting_structure": "a calculated one, made by putting other elements into a structure from the Materials Project or the Crystallography Open Database and relaxing it with the learned potential PET-OMat"}, "values": {"neel_temperature_K": 193, "mean_field_temperature_K": 777, "curie_weiss_temperature_K": 192, "model_keeps_the_order": true, "magnon_bandwidth_meV": 565, "fastest_magnon_speed_km_per_s": 45, "slowest_magnon_speed_km_per_s": 12, "mean_spins_with_what_they_induce_μB": {"Co1": 1.46, "Co2": 0.79}, "chief_couplings": [{"pair": "Co1–Co2", "distance_Å": 2.47, "neighbours": 2, "spins": "parallel", "J_meV": 87.4}, {"pair": "Co1–Co2", "distance_Å": 2.83, "neighbours": 2, "spins": "opposed", "J_meV": -25.2}, {"pair": "Co1–Co2", "distance_Å": 5.01, "neighbours": 2, "spins": "opposed", "J_meV": -1.2}, {"pair": "Co2–Co2", "distance_Å": 3.65, "neighbours": 1, "spins": "opposed", "J_meV": 3.3}, {"pair": "Co2–Co2", "distance_Å": 3.86, "neighbours": 2, "spins": "opposed", "J_meV": 14.1}, {"pair": "Co2–Co2", "distance_Å": 4.93, "neighbours": 1, "spins": "parallel", "J_meV": 21.9}, {"pair": "Co2–Co2", "distance_Å": 7.87, "neighbours": 1, "spins": "opposed", "J_meV": -2.9}, {"pair": "Co2–Co2", "distance_Å": 8.07, "neighbours": 1, "spins": "opposed", "J_meV": -8.0}, {"pair": "Co1–Co1", "distance_Å": 3.86, "neighbours": 2, "spins": "opposed", "J_meV": -36.5}]}, "ground_state": {"method": "r²SCAN", "program": "dft", "energy_above_hull_meV_per_atom": 57, "magnetic_order": "antiferromagnetic"}, "notes_on_the_results": {"notes": ["In this calculation it is an insulator, with a gap of 0.30 eV. That is judged on a k-mesh, between whose points so narrow a gap may close.", "All of one atom's couplings add up to: Co1 +298, Co2 +114 meV. In such a sum each counts as positive where it favours this order. The model fades them out between 7 and 14 Å, and each sum is of the faded ones, though the chief couplings are given whole. In the model, parallel spins lie 47 meV per spin above this order, with the structure held.", "In the model this order is stable against every small turn, so no spiral, canting or other order lies lower.", "In one direction its order has next to no stiffness, since its layers or chains are hardly coupled or since couplings cancel, and a lone layer or chain of such spins never quite orders. So the Monte Carlo's figure is only an estimate: the temperature at which the order spreads across the finite sample that was simulated, or across one of its layers. Whether and where the real crystal orders would depend on its anisotropy and on quantum fluctuations, which are left out.", "The magnons are from linear spin-wave theory without anisotropy. The highest magnons lie above this calculation's gap of about 0.30 eV, though the theory assumes that they lie far below the electrons' own excitations. So their bandwidth may be far too high.", "The response is on a k-mesh of 72 points, with a smearing of 0.05 eV.", "With the same couplings, quantum spins that all had one S would have mean-field and Curie–Weiss temperatures (S + 1)/S times as large as these classical ones. But the model's moments differ in size, and if the real spins do too, no such factor holds.", "The remaining notes are on the crystal's structure and ground state.", "The crystal's relaxation began in space group C2/m with 12 atoms in the primitive cell, and didn't keep that symmetry.", "Against the structure on which the magnetic orders were first compared, the lowest one's relaxation strains the crystal by up to 2.2% and shifts atoms by up to 0.18 Å.", "Calculated moments can open a gap as narrow as this crystal's in one that is really a metal, as r²SCAN's do in TaSe₂, though a real gap may also be wider."]}, "run_times": {"this_property": ["r²SCAN single point (24 atoms, 48 k-points, spin-polarised, light settings): 15 s on 16 vCPUs (AMD EPYC).", "r²SCAN single point with exchange couplings (24 atoms, 72 k-points, spin-polarised): 13 min on 16 vCPUs (Intel Xeon).", "UppASD, classical Heisenberg Monte Carlo temperature scan with the model's ground state and spin waves (6 spins and 514 couplings per cell, supercells of some thousands of spins): 92 s on 2 vCPUs (AMD EPYC).", "Together these used 3.7 vCPU-hours."]}}